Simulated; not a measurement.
{"formula": "KFeO2", "space_group": "Pbca", "property": "relaxed structure and ground state", "method": {"name": "PBE0", "program": "dft", "in_general": "The crystal is relaxed with density functional theory in a plane-wave PAW code, using PBE0, a hybrid functional with a quarter of exact exchange, with spin. DFT starts from a learned potential's guess (PET-MAD or PET-OMat) where that lies near the starting structure, and from the starting structure too where the guess goes far. A few collinear magnetic orders are tried wherever a moment survives, and the relaxation keeps the starting symmetry unless such an order lowers it. All this is at 0 K, for perfectly ordered crystals, without zero-point energy, spin–orbit coupling, a Hubbard U or long-range dispersion forces. Here r²SCAN relaxes each crystal first and searches its magnetic orders. PBE0 then relaxes it again on a coarser k-mesh, and its energy is corrected to the usual mesh by the change that r²SCAN shows between the two. In HSE06, where we tested it, that leaves an error of about 2 meV per atom in an insulator, and up to 20 in a metal. Where both functionals give a crystal no moments and a gap of over 0.15 eV, and r²SCAN shows that the coarser mesh displaces its structure, that is corrected in the same way."}, "structure": {"cell": {"a": 5.622, "b": 11.272, "c": 15.913}, "sites": [["K", "8c", 0.212, 0.2336, 0.1838], ["K", "8c", 0.2401, 0.0105, 0.56], ["Fe", "8c", 0.2282, 0.2357, 0.435], ["Fe", "8c", 0.268, 0.5102, 0.8104], ["O", "8c", 0.0509, 0.5187, 0.2145], ["O", "8c", 0.0524, 0.6977, 0.0089], ["O", "8c", 0.1428, 0.5933, 0.3963], ["O", "8c", 0.1723, 0.166, 0.8435]], "relaxed_in": "PBE0", "starting_structure": "a measured one from the Crystallography Open Database", "before_relaxation": {"space_group": "Pbca", "cell": {"a": 5.577, "b": 11.227, "c": 15.89}, "sites": [["K", "8c", 0.184, 0.238, 0.18], ["K", "8c", 0.242, 0.008, 0.572], ["Fe", "8c", 0.215, 0.237, 0.435], ["Fe", "8c", 0.243, 0.506, 0.817], ["O", "8c", 0.068, 0.519, 0.216], ["O", "8c", 0.091, 0.711, 0.017], ["O", "8c", 0.157, 0.584, 0.404], ["O", "8c", 0.218, 0.169, 0.839]]}}, "values": {"volume_Å3_per_atom": 15.76, "density_g_per_cm3": 3.34, "formation_energy_eV_per_atom": -1.795, "band_gap_eV": 5.53, "least_direct_gap_eV": 5.54, "magnetic_order": "antiferromagnetic", "net_spin_moment_μB_per_formula_unit": 0.0, "largest_atomic_spin_moment_μB": 3.72}, "measured": ["Measured at an unlisted temperature: a = 5.577 Å, b = 11.227 Å and c = 15.890 Å (Tomkowicz and Szytuła, Journal of Physics and Chemistry of Solids 38, 1117, 1977; COD 1530885). The relaxed volume is 1.4% larger. In the measured cell, the relaxed fractional coordinates put every atom within 0.30 Å of its measured place. One K atom's nearest neighbours in the measured crystal include O at 2.82 Å, and in the relaxed one those two lie 3.27 Å apart, while another O has come from 3.17 to 2.86 Å."], "notes_on_the_results": {"notes": ["Relaxed KFeO₂: space group Pbca, 64 atoms in the primitive cell, 15.76 Å³ per atom, 3.34 g/cm³", "Neighbours: K1 has 8 O at 2.79 to 3.37 Å and 1 Fe at 3.31 Å [1 more O at 3.49 Å]. K2 has 6 O (5 at 2.64 to 2.89 and 1 at 3.37 Å), 1 Fe at 3.23 Å and 2 K at 3.32 and 3.39 Å [2 more O at 3.58 to 3.62 Å]. Fe1 and Fe2 have 4 O at 1.86 to 1.87 Å [FeO₄ tetrahedron, angles 107 to 113°]. O1 and O4 have 2 Fe at 1.86 Å (132 to 139° apart) and 4 K (2 at 2.70 to 2.86 and 2 at 3.27 to 3.37 Å). O2 and O3 have 2 Fe at 1.86 to 1.87 Å (132 to 140° apart) and 3 K at 2.64 to 3.11 Å. The shortest Fe–Fe distance is 3.41 Å.", "DFT ends in this structure both from the starting structure and from a learned potential's guess. Those two relaxations were in r²SCAN, from whose result PBE0 went on.", "Formation energy: −1.795 eV per atom, from bcc K (space group Im-3m), ferromagnetic bcc Fe (space group Im-3m) and O₂ molecules.", "Magnetism: antiferromagnetic, with no net moment. Spins are opposed in all of the Fe2–Fe2 pairs at 3.41 Å and in all of the Fe1–Fe2 pairs at 3.42 Å. The spins form alternating (120) layers, 2.0 Å apart. The pairs that O bridges at over 140° are Fe–O–Fe at 3.50 Å (140°), all opposed. The moments within atomic spheres, whose radii are about 0.4 of each atom's shortest bond and so grow with it, are Fe1 ±3.71, Fe2 ±3.72 μB. r²SCAN searched the magnetic orders from 85 collinear starts, and its best with opposed spins was then relaxed in PBE0, as were parallel spins. In PBE0 it lies 307 meV per Fe below them. In r²SCAN itself, the best order with opposed spins lies 449 meV per Fe below parallel spins.", "r²SCAN had relaxed the crystal to 15.44 Å³ per atom.", "Band gap (PBE0): 5.53 eV, indirect, from the zone-boundary point k = (0.5, 0, 0) to Γ. The least direct gap is 5.54 eV, at the zone-boundary point k = (0.5, 0, 0). On this structure r²SCAN's gap is 2.78 eV, and direct. Here k is in the reciprocal axes of the conventional cell."]}, "run_times": {"this_calculation": ["The learned potential PET-OMat, first guess at the structure, which DFT may not use (64 atoms): 15 s on 4 vCPUs (AMD EPYC).", "r²SCAN single point, 90 runs (64 atoms, spin-polarised): from 11 s (6 k-points, light settings) to 2.1 min (40 k-points) on 16 vCPUs, summing to 42 min.", "r²SCAN single point, 3 runs (64 atoms): from 18 s (6 k-points, light settings) to 27 s (2 k-points, spin-polarised) on 4 vCPUs (AMD EPYC), summing to 72 s.", "r²SCAN relaxation, 3 runs (64 atoms, 8 k-points, spin-polarised): from 46 s to 88 s (both of those: 6 steps) on 16 vCPUs, summing to 3.3 min.", "PBE0 single point, 2 runs (64 atoms, 2 k-points, spin-polarised): 59 to 62 s each on 16 vCPUs (AMD EPYC).", "PBEsol+U single point, 2 runs (64 atoms, 4 k-points, spin-polarised): 26 to 33 s each on 4 vCPUs (AMD EPYC).", "PBE0 single point, 2 runs (64 atoms, 2 k-points, spin-polarised): 12 min each on 16 vCPUs.", "PBE0 relaxation, 2 runs (64 atoms, 2 k-points, spin-polarised, 5 steps): 2.1 to 2.9 min each on 16 vCPUs.", "r²SCAN single point with band energies, 3 runs (64 atoms, 40 k-points, spin-polarised): from 3.5 min (bands at 40 k-points) to 3.8 min (bands at 37 k-points) on 16 vCPUs (Intel Xeon), summing to 11 min.", "PBE0 single point with band energies (64 atoms, 6 k-points, bands at 3 k-points, spin-polarised): 5.1 min on 32 vCPUs (AMD EPYC).", "Together these used 26 vCPU-hours."]}}